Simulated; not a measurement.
{"formula": "RuSi", "space_group": "Pm-3m", "property": "thermal expansion", "method": {"name": "the quasi-harmonic approximation to first order (Grüneisen's relation), by finite displacements in r²SCAN", "program": "The DFT code for the forces and stresses, with our own scripts for the phonons and their sums", "known_error": "In our test of r²SCAN on 24 metals, mostly elements, the mean coefficient near 300 K was typically 10% from the measured one, and nine in ten were within 27%."}, "notes": ["The phonons are frozen waves at 2 special wavevectors, in supercells of up to 8 atoms, with the crystal pulled and pushed by up to 0.8%.", "The modes and the stiffness are kept as at 0 K, so above 300 K a real crystal's coefficient usually rises further than these do.", "The full quasi-harmonic approximation, which lets the crystal soften as it swells, is no surer than the first order. Here the full approximation takes each frequency as a straight line in the strain. In our test on seven cubic crystals, a fifth to a third of its rise over the first-order value came from that simplification.", "In our test, a finer set of wavevectors typically moved the Grüneisen parameter of a group of modes by under 0.1, but by up to 0.4, and its mean frequency by up to 6%.", "The listed modes are at the volume of 0 K, and their Grüneisen parameters are for pressure from all sides. A single mode's is less sure than a group's, above all at a low frequency.", "Left out are defects, melting and other changes of phase, and any anharmonicity beyond the modes' shift with strain.", "A mean coefficient is over the directions, and at one temperature unless a range is named. The bulk moduli are Reuss's bound. Those at 0 and 300 K are the static lattice's at those temperatures' volumes, so they have only the softening that comes from swelling. The modes are grouped by frequency, and their Grüneisen parameters are weighted by heat capacity. Those, the thermal pressures and any compliances are at the volume of 0 K with zero-point motion, and the mean coefficient is the thermal pressure over three times the modulus there.", "Wavevectors q are in the reciprocal axes of the conventional cell.", "The remaining notes are on the crystal's structure and ground state.", "A real form can lie above another if it is made at high pressure or temperature. DFT can also misrank two forms, as r²SCAN puts rutile above anatase, and hcp Co above bcc."], "values": {"mean_linear_expansion_at_300_K_1e-6_per_K": 8.3, "mean_linear_expansion_by_temperature_1e-6_per_K": {"100 K": 3.9, "200 K": 7.2, "300 K": 8.3, "400 K": 8.8, "500 K": 9.0, "700 K": 9.2, "1000 K": 9.4, "1300 K": 9.5}, "mean_linear_expansion_from_300_to_1000_K_1e-6_per_K": 9.1, "fully_quasi_harmonic_expansion_at_300_K_1e-6_per_K": 8.8, "mean_gruneisen_parameter_at_300_K": 2.32, "mean_frequency_by_half_of_the_modes_cm-1": {"lower": 188, "upper": 309}, "gruneisen_parameter_by_half_of_the_modes": {"lower": 2.1, "upper": 2.5}, "part_of_mean_expansion_by_half_of_the_modes_1e-6_per_K": {"lower": 4.0, "upper": 4.3}, "thermal_pressure_at_300_K_MPa_per_K": 6.9, "zero_point_swelling_percent_of_volume": 0.49, "volume_at_300_K_Å3_per_atom": 12.48, "density_at_300_K_g_per_cm3": 8.59, "static_bulk_modulus_GPa": 280, "bulk_modulus_at_0_K_GPa": 274, "bulk_modulus_at_300_K_GPa": 269, "heat_capacity_at_constant_pressure_at_300_K_J_per_K_mol_atoms": 22.5, "specific_heat_at_300_K_J_per_g_K": 0.348, "electrons_part_of_heat_capacity_J_per_K_mol_atoms": 0.1, "calculated_wavevectors": [{"at": "q = (1/4, 1/4, 0)", "percent_of_zone": 50.0, "modes_as_cm-1_and_gruneisen_parameter": [[95, 3.4], [169, 1.1], [217, 2.16], [257, 2.83], [283, 3.15], [391, 1.73]]}, {"at": "q = (1/2, 1/4, 1/4)", "percent_of_zone": 50.0, "modes_as_cm-1_and_gruneisen_parameter": [[203, 2.32], [221, 1.77], [222, 1.91], [288, 2.92], [305, 2.2], [329, 2.28]]}]}, "measured": ["Measured: density 8.5 g/cm³ (β, B2)."], "structure": {"cell": {"a": 2.913}, "sites": [["Ru", "1a", 0, 0, 0], ["Si", "1b", 0.5, 0.5, 0.5]], "relaxed_in": "r²SCAN", "starting_structure": "a calculated one from the Materials Project"}, "ground_state": {"method": "r²SCAN", "program": "dft", "energy_above_hull_meV_per_atom": 10, "magnetic_order": "none"}, "notes_on_the_results": {"notes": ["The wavevectors were chosen by the learned potentials PET-OMAD and PET-MAD, which give 9.5 and 10.7 × 10⁻⁶/K for the mean coefficient, on structures that the potentials relaxed and DFT didn't. In our tests such a set typically missed a denser one's mean coefficient by 1%, and one time in ten by 4%.", "No mode at these wavevectors has a negative Grüneisen parameter.", "In DFT the crystal has no imaginary mode at the wavevectors that were calculated for these numbers, near the volume that zero-point motion gives it. The electrons are smeared by 0.25 eV, which can hide an instability that comes from states near the Fermi level. The crystal is stable throughout the zone in the learned potentials PET-OMAD, PET-MAD and PET-OMat, on structures that the potentials relaxed and DFT didn't.", "A separate calculation of its harmonic spectrum, by frozen waves, found no imaginary mode at its own wavevectors.", "The remaining notes are on the crystal's structure and ground state.", "The crystal lies 10 meV per atom above another structure of this formula, one from the Materials Project in space group P2_13."]}, "run_times": {"this_property": ["The learned potential PET-OMAD, relaxation, and quasi-harmonic phonons in supercells (2-atom unit cell): 22 s on 4 vCPUs (AMD EPYC).", "The learned potential PET-MAD, relaxation, and quasi-harmonic phonons in supercells (2-atom unit cell): 27 s on 4 vCPUs (AMD EPYC).", "The learned potential PET-OMat, relaxation, and quasi-harmonic phonons in supercells (2-atom unit cell): 19 s on 4 vCPUs (AMD EPYC).", "r²SCAN single point, 10 runs: from 7 s (2 atoms, 9,826 k-points) to 32 s (8 atoms, 280 k-points) on 4 vCPUs (AMD EPYC), summing to 2.3 min.", "Together these used 14 vCPU-minutes."]}}